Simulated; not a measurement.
{"material": "amorphous Be₀.₇Ta₀.₃O₁.₄₅ on 4H-SiC", "family": "amorphous insulators on GaN and silicon carbide", "design": {"channel": "4H-SiC", "host": "Be", "guest": "Ta", "share": 0.3, "nitrogen": 0}, "what": "one cell of amorphous Be₀.₇Ta₀.₃O₁.₄₅", "formula": "Be37Ta16O77", "method": "Quenched from the melt with the learned potential PET-MAD, which also gave the vibrations, and relaxed with its cell in r²SCAN (our DFT code). The gap with vibrations is from one snapshot, so its difference from the gap at rest is noisy. A gap is at Γ. It passes over one filled level for every 20 anions, and up to as many empty ones that are spread over fewer than ten atoms. The optical permittivity is from r²SCAN in VASP.", "check_against_measurements": {"summary": "Barriers for holes were compared with 18 photoemission values from three groups, mostly of simple oxides on GaN. A change of insulator within one group's values was 0.63 eV off, against 1.03 eV for predicting no change, but among the metal oxides alone it was hardly better than predicting no change. Barriers for electrons failed the same check (1.6 eV off, no better than no change), and oxynitrides, the interface's own dipole and the other properties are unchecked.", "properties": {"barrier for holes": {"bar": "missed, with an error in a change of 0.63 eV, where 0.5 was allowed and predicting no change gives 1.03", "least_change_taken_as_resolved": "0.65 eV"}}, "failed": {"barrier for electrons": "an error in a change of 1.63 eV, against a bar of 0.50 and 1.60 for predicting no change"}}, "known_limit": "Against 12 measured cases on GaN and SiC, ten of this method's conduction edges were within about 0.8 eV, as often high as low. MgO's was about 3 eV too low, and that of an oxide of Al and Ti 1.5 eV too high. So a change in the barrier for electrons between insulators was no better than predicting none.", "caveats": ["By our own rule, a cell is partly crystallised if its cations' strongest Bragg peak is over half a perfect crystal's. Glassy ones have 0.15 to 0.4 of it, and some lie between.", "The hybrid's gaps of these glasses can miss those of real films by about 2 eV either way. Silica's is 9.9 eV against a measured 8.9 (Afanas'ev and Stesmans, 2000), and MgO's barriers on GaN are 2.3 eV for holes and 0.1 for electrons, against a measured 1.2 and 2.8 (Supardan and colleagues, 2019)."], "quench_ps": 14.7, "partly_crystallised": false, "density_g_cm3": 5.204, "optical_permittivity_zz": 3.394, "gap_ev": {"r2scan": 4.133, "hse06": 5.268, "dielectric_dependent_pbe0": 6.472, "dielectric_dependent_pbe0_with_vibrations": 6.327}, "cations": {"Be": {"anions_around": 3.514, "median_bond_angstrom": 1.599}, "Ta": {"anions_around": 6.0, "median_bond_angstrom": 1.984}}, "largest_force_left_ev_angstrom": 0.053, "structure_from_learned_potential": {"lattice_angstrom": [[11.273, 0.0, 0.0], [0.0, 11.273, 0.0], [0.0, 0.0, 11.273]], "sites_fractional": [["Be", 0.6128, 0.3029, 0.1], ["Be", 0.4652, 0.072, 0.9741], ["Be", 0.1057, 0.974, 0.0214], ["O", 0.3234, 0.7963, 0.2171], ["O", 0.9741, 0.6432, 0.3686], ["Be", 0.2155, 0.7135, 0.2435], ["Be", 0.0551, 0.1941, 0.6031], ["Be", 0.4414, 0.7384, 0.1263], ["O", 0.5105, 0.3523, 0.6821], ["O", 0.6866, 0.8386, 0.0702], ["O", 0.3665, 0.623, 0.6617], ["Be", 0.1034, 0.3074, 0.4082], ["O", 0.7444, 0.6606, 0.8746], ["O", 0.208, 0.192, 0.9256], ["O", 0.8292, 0.4032, 0.9569], ["O", 0.2929, 0.9797, 0.6512], ["O", 0.3479, 0.3339, 0.3301], ["Ta", 0.2785, 0.0216, 0.4901], ["Be", 0.8959, 0.9488, 0.9024], ["O", 0.8547, 0.8384, 0.2501], ["Be", 0.8398, 0.2249, 0.6177], ["O", 0.516, 0.0594, 0.6706], ["O", 0.448, 0.7027, 0.4349], ["O", 0.896, 0.0508, 0.3316], ["O", 0.2376, 0.9401, 0.9936], ["Be", 0.9418, 0.4225, 0.0591], ["O", 0.5083, 0.5457, 0.845], ["O", 0.1536, 0.5365, 0.5291], ["O", 0.8775, 0.7259, 0.0478], ["Ta", 0.5008, 0.5247, 0.6696], ["O", 0.4019, 0.472, 0.5167], ["O", 0.4422, 0.605, 0.085], ["O", 0.3489, 0.1964, 0.7168], ["Be", 0.7112, 0.0768, 0.0443], ["O", 0.6055, 0.6866, 0.6769], ["O", 0.8402, 0.2167, 0.7587], ["Ta", 0.1192, 0.5268, 0.872], ["O", 0.8565, 0.8341, 0.837], ["O", 0.3563, 0.169, 0.5003], ["Be", 0.693, 0.2555, 0.4511], ["Be", 0.8948, 0.9206, 0.356], ["O", 0.7052, 0.4539, 0.7531], ["Ta", 0.3493, 0.2505, 0.1943], ["Be", 0.3538, 0.8831, 0.9225], ["O", 0.069, 0.903, 0.6862], ["O", 0.6795, 0.3983, 0.1856], ["O", 0.321, 0.8103, 0.8152], ["Be", 0.6762, 0.6405, 0.568], ["Be", 0.1363, 0.1321, 0.2375], ["Be", 0.0198, 0.9226, 0.5504], ["O", 0.7553, 0.2325, 0.3275], ["Be", 0.1131, 0.2656, 0.0264], ["Ta", 0.9516, 0.6938, 0.1989], ["Be", 0.6356, 0.0241, 0.6117], ["O", 0.1008, 0.7505, 0.1789], ["Be", 0.7367, 0.7181, 0.0305], ["O", 0.5222, 0.2106, 0.1757], ["O", 0.979, 0.603, 0.8917], ["Be", 0.8879, 0.7047, 0.9066], ["O", 0.6575, 0.869, 0.4194], ["O", 0.7138, 0.0351, 0.1901], ["O", 0.6536, 0.1375, 0.5372], ["O", 0.3571, 0.3715, 0.0802], ["Ta", 0.3958, 0.4946, 0.9732], ["O", 0.2186, 0.6186, 0.3393], ["Be", 0.9899, 0.4236, 0.2411], ["O", 0.3894, 0.0288, 0.8697], ["Be", 0.7518, 0.8978, 0.1737], ["Be", 0.4567, 0.3997, 0.3997], ["O", 0.7136, 0.9101, 0.6372], ["Be", 0.0678, 0.014, 0.7743], ["Be", 0.7862, 0.1086, 0.2848], ["O", 0.0772, 0.1873, 0.3507], ["O", 0.1418, 0.6547, 0.7496], ["O", 0.7849, 0.7004, 0.5249], ["Ta", 0.2077, 0.7953, 0.7008], ["O", 0.5083, 0.4981, 0.3156], ["O", 0.1277, 0.2995, 0.5488], ["O", 0.6786, 0.5947, 0.06], ["O", 0.9725, 0.5331, 0.1511], ["Be", 0.1237, 0.4265, 0.5999], ["O", 0.2852, 0.0833, 0.2848], ["O", 0.1786, 0.2379, 0.1502], ["O", 0.9911, 0.2038, 0.9851], ["O", 0.1169, 0.9874, 0.4748], ["O", 0.1309, 0.0067, 0.157], ["Ta", 0.687, 0.4906, 0.9132], ["Be", 0.2819, 0.0763, 0.9515], ["O", 0.5516, 0.7297, 0.2236], ["O", 0.9387, 0.1573, 0.5466], ["Ta", 0.3073, 0.9595, 0.1624], ["Be", 0.7118, 0.421, 0.6187], ["Ta", 0.2186, 0.2692, 0.7796], ["O", 0.301, 0.4036, 0.8431], ["O", 0.8107, 0.046, 0.9485], ["O", 0.1059, 0.4082, 0.7375], ["Ta", 0.3103, 0.6163, 0.4882], ["Ta", 0.8453, 0.2195, 0.9233], ["O", 0.0758, 0.4024, 0.9874], ["O", 0.7144, 0.2183, 0.0384], ["O", 0.0634, 0.4249, 0.3514], ["O", 0.5793, 0.0352, 0.0252], ["O", 0.364, 0.1004, 0.0666], ["O", 0.3936, 0.922, 0.4371], ["O", 0.911, 0.3364, 0.1741], ["O", 0.483, 0.9694, 0.2337], ["Ta", 0.4965, 0.2152, 0.584], ["Be", 0.8432, 0.6464, 0.4137], ["Be", 0.0937, 0.5535, 0.398], ["O", 0.2375, 0.7675, 0.5399], ["O", 0.7725, 0.3245, 0.553], ["Ta", 0.697, 0.8008, 0.7691], ["O", 0.4366, 0.8516, 0.0353], ["O", 0.9057, 0.8857, 0.4875], ["Be", 0.5665, 0.0697, 0.174], ["O", 0.5916, 0.8683, 0.863], ["Be", 0.7748, 0.8437, 0.5173], ["Be", 0.787, 0.3212, 0.2289], ["Be", 0.5754, 0.8917, 0.0055], ["Be", 0.3909, 0.0471, 0.7315], ["O", 0.7595, 0.6044, 0.3095], ["O", 0.2485, 0.586, 0.9634], ["O", 0.0994, 0.1421, 0.7235], ["O", 0.0312, 0.9774, 0.9054], ["O", 0.5666, 0.3925, 0.9876], ["Be", 0.9706, 0.1288, 0.413], ["O", 0.551, 0.3016, 0.4493], ["Ta", 0.6257, 0.5575, 0.2252], ["O", 0.6315, 0.5147, 0.5515], ["Ta", 0.5151, 0.8366, 0.3513]]}, "structure_after_r2scan": {"lattice_angstrom": [[11.109, 0.322, -0.228], [0.322, 11.319, 0.02], [-0.228, 0.02, 11.333]], "sites_fractional": [["Be", 0.6126, 0.3008, 0.1002], ["Be", 0.4647, 0.0799, 0.9688], ["Be", 0.1043, 0.9832, 0.0168], ["O", 0.3214, 0.7961, 0.2041], ["O", 0.9724, 0.6354, 0.3685], ["Be", 0.2183, 0.7128, 0.2347], ["Be", 0.046, 0.1933, 0.6131], ["Be", 0.4406, 0.7395, 0.1234], ["O", 0.5133, 0.3555, 0.6851], ["O", 0.682, 0.8342, 0.0767], ["O", 0.3613, 0.6345, 0.6585], ["Be", 0.1085, 0.2985, 0.4201], ["O", 0.7339, 0.6644, 0.8815], ["O", 0.2092, 0.2052, 0.9211], ["O", 0.8232, 0.3966, 0.9567], ["O", 0.3029, 0.9974, 0.6281], ["O", 0.3517, 0.3408, 0.3273], ["Ta", 0.2659, 0.0411, 0.4728], ["Be", 0.8942, 0.9454, 0.8993], ["O", 0.8519, 0.8299, 0.2585], ["Be", 0.8221, 0.2066, 0.6123], ["O", 0.5256, 0.066, 0.6718], ["O", 0.4441, 0.7065, 0.4382], ["O", 0.9142, 0.0412, 0.3311], ["O", 0.2381, 0.9539, 0.9849], ["Be", 0.9383, 0.4174, 0.0603], ["O", 0.5012, 0.5491, 0.8454], ["O", 0.1559, 0.5321, 0.5261], ["O", 0.8745, 0.7216, 0.0505], ["Ta", 0.5047, 0.527, 0.6691], ["O", 0.4049, 0.4766, 0.5197], ["O", 0.4478, 0.6046, 0.0843], ["O", 0.3507, 0.2081, 0.7087], ["Be", 0.7134, 0.0762, 0.0481], ["O", 0.6012, 0.6917, 0.6749], ["O", 0.8309, 0.2064, 0.7598], ["Ta", 0.1132, 0.5234, 0.8758], ["O", 0.8523, 0.8304, 0.8412], ["O", 0.3707, 0.1712, 0.4909], ["Be", 0.7034, 0.2656, 0.4509], ["Be", 0.8987, 0.9129, 0.3606], ["O", 0.698, 0.4643, 0.7526], ["Ta", 0.3512, 0.2539, 0.1953], ["Be", 0.3555, 0.894, 0.9156], ["O", 0.0812, 0.8972, 0.6875], ["O", 0.6743, 0.3938, 0.1885], ["O", 0.3229, 0.8181, 0.8123], ["Be", 0.6728, 0.6444, 0.5668], ["Be", 0.1481, 0.1378, 0.2349], ["Be", 0.0228, 0.9143, 0.5556], ["O", 0.7633, 0.2297, 0.3309], ["Be", 0.113, 0.2665, 0.0211], ["Ta", 0.9548, 0.6892, 0.1999], ["Be", 0.6497, 0.0291, 0.622], ["O", 0.0975, 0.7512, 0.1739], ["Be", 0.7323, 0.7131, 0.0342], ["O", 0.5247, 0.21, 0.1759], ["O", 0.9693, 0.6034, 0.8855], ["Be", 0.8801, 0.7059, 0.9106], ["O", 0.6473, 0.8708, 0.4283], ["O", 0.7189, 0.033, 0.1942], ["O", 0.6798, 0.1447, 0.5596], ["O", 0.3546, 0.3746, 0.0786], ["Ta", 0.3911, 0.4941, 0.9736], ["O", 0.2179, 0.6151, 0.3299], ["Be", 0.9935, 0.4163, 0.2416], ["O", 0.3878, 0.0368, 0.8623], ["Be", 0.7493, 0.8938, 0.1786], ["Be", 0.4593, 0.404, 0.4005], ["O", 0.7182, 0.9071, 0.6418], ["Be", 0.0719, 0.0081, 0.7737], ["Be", 0.7984, 0.1053, 0.2881], ["O", 0.1094, 0.1724, 0.3688], ["O", 0.1428, 0.6478, 0.7543], ["O", 0.7842, 0.696, 0.5254], ["Ta", 0.2168, 0.7732, 0.6976], ["O", 0.5041, 0.5026, 0.3191], ["O", 0.1251, 0.2958, 0.563], ["O", 0.683, 0.5895, 0.0641], ["O", 0.9764, 0.5269, 0.1535], ["Be", 0.1169, 0.4304, 0.5998], ["O", 0.2964, 0.0956, 0.2726], ["O", 0.1741, 0.2454, 0.1496], ["O", 0.993, 0.1993, 0.9848], ["O", 0.1028, 0.9891, 0.4779], ["O", 0.1354, 0.0127, 0.1539], ["Ta", 0.6789, 0.4945, 0.9161], ["Be", 0.2807, 0.0853, 0.9456], ["O", 0.5491, 0.7304, 0.2285], ["O", 0.9391, 0.1477, 0.5483], ["Ta", 0.3138, 0.9636, 0.1544], ["Be", 0.7211, 0.4278, 0.6203], ["Ta", 0.213, 0.2736, 0.7707], ["O", 0.2922, 0.4098, 0.8428], ["O", 0.81, 0.0417, 0.9529], ["O", 0.094, 0.4141, 0.7351], ["Ta", 0.3056, 0.621, 0.4802], ["Ta", 0.8414, 0.2125, 0.923], ["O", 0.0685, 0.4012, 0.9856], ["O", 0.7151, 0.2157, 0.0416], ["O", 0.0663, 0.4135, 0.356], ["O", 0.5802, 0.0366, 0.026], ["O", 0.3647, 0.1055, 0.061], ["O", 0.3602, 0.9211, 0.4099], ["O", 0.9113, 0.334, 0.1757], ["O", 0.4874, 0.9695, 0.2317], ["Ta", 0.5033, 0.2202, 0.5856], ["Be", 0.8401, 0.6409, 0.4142], ["Be", 0.092, 0.544, 0.3971], ["O", 0.2195, 0.7647, 0.5294], ["O", 0.7815, 0.3309, 0.554], ["Ta", 0.6892, 0.802, 0.7716], ["O", 0.4371, 0.8567, 0.0335], ["O", 0.9052, 0.8788, 0.4924], ["Be", 0.5699, 0.0683, 0.1745], ["O", 0.5842, 0.8767, 0.8622], ["Be", 0.7758, 0.8391, 0.5227], ["Be", 0.7897, 0.3178, 0.2321], ["Be", 0.5745, 0.8951, 0.0053], ["Be", 0.3936, 0.0557, 0.7215], ["O", 0.7523, 0.5932, 0.3166], ["O", 0.2386, 0.5867, 0.9732], ["O", 0.103, 0.1384, 0.7296], ["O", 0.0275, 0.9758, 0.8999], ["O", 0.564, 0.393, 0.9868], ["Be", 0.9997, 0.0959, 0.4269], ["O", 0.5588, 0.303, 0.4521], ["Ta", 0.6185, 0.5545, 0.2264], ["O", 0.6314, 0.5197, 0.5511], ["Ta", 0.5064, 0.8367, 0.3537]]}, "run_times": ["r²SCAN and HSE06 on the channel's crystal in our DFT code (8 atoms): 8 s on 16 vCPUs (Intel Xeon).", "melt, quench and vibrations of the glass with PET-MAD, 6 runs (130 atoms): 1,464 to 1,588 s each on 4 vCPUs (Intel Xeon).", "r²SCAN relaxation of the glass in our DFT code, 6 runs (130 atoms): 190 to 604 s each on 16 vCPUs (AMD EPYC, Intel Xeon).", "levels of the glass in our DFT code, once with HSE06 and twice with dielectric-dependent PBE0, 6 runs (130 atoms): 199 to 455 s each on 16 vCPUs (AMD EPYC, Intel Xeon).", "melt and quench of the insulator on the channel with PET-MAD, 10 runs (295 atoms): 1,295 to 3,525 s each on 16 vCPUs (AMD EPYC, Intel Xeon).", "r²SCAN relaxation of the stack in our DFT code, 10 runs (391 atoms): 182 to 538 s each on 16 vCPUs (AMD EPYC, Intel Xeon)."]}